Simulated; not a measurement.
{"formula": "C16H11N3", "space_group": "P-1", "property": "effective masses", "method": {"name": "r²SCAN+rVV10 without spin–orbit coupling or phonons, as the bare bands' conductivity masses, averaged over each edge's carriers at 300 K", "program": "The DFT code and BoltzTraP2 26.3.1"}, "notes": ["A carrier's mass is the harmonic mean over directions.", "The distance to the next band is the least at one k-point, among the states within 0.1 eV of the edge.", "A density-of-states mass gives the effective density of states at 300 K, and can lie under the conductivity mass where a band isn't parabolic.", "Coordinates of k are in the reciprocal axes of the conventional cell.", "The remaining notes are on the crystal's structure and ground state.", "In a crystal of molecules, the gap in r²SCAN+rVV10 was typically 35 to 45% narrower than by G₀W₀ in our tests."], "structure": {"cell": {"a": 6.925, "b": 9.443, "c": 9.881, "alpha": 112.56, "beta": 91.21, "gamma": 91.01}, "sites": [["C", "2i", -0.0018, 0.2115, 0.0227], ["C", "2i", 0.0382, 0.2966, 0.9385], ["C", "2i", 0.1074, 0.3352, 0.5734], ["C", "2i", 0.1429, 0.1852, 0.1092], ["C", "2i", 0.1428, 0.4915, 0.6411], ["C", "2i", 0.2246, 0.3561, 0.9418], ["C", "2i", 0.2271, 0.0755, 0.4604], ["C", "2i", 0.2624, 0.2353, 0.5396], ["C", "2i", 0.3058, 0.9349, 0.7389], ["C", "2i", 0.3304, 0.2438, 0.1123], ["C", "2i", 0.3324, 0.5497, 0.6742], ["C", "2i", 0.3699, 0.33, 0.0275], ["C", "2i", 0.452, 0.2934, 0.5782], ["C", "2i", 0.4827, 0.9462, 0.8143], ["C", "2i", 0.4834, 0.1997, 0.1913], ["C", "2i", 0.4869, 0.4502, 0.6441], ["H", "2i", 0.0384, 0.7109, 0.457], ["H", "2i", 0.0735, 0.6852, 0.1311], ["H", "2i", 0.0256, 0.5708, 0.6664], ["H", "2i", 0.1104, 0.1195, 0.1753], ["H", "2i", 0.146, 0.8357, 0.9784], ["H", "2i", 0.2269, 1.0239, 0.7205], ["H", "2i", 0.2568, 0.4209, 0.8748], ["H", "2i", 0.3659, 0.505, 0.3324], ["H", "2i", 0.4284, 0.7839, 0.4468], ["H", "2i", 0.4278, 0.9529, 0.1298], ["H", "2i", 0.484, 0.6273, 0.9741], ["N", "2i", 0.1981, 0.9459, 0.3933], ["N", "2i", 0.2334, 0.7927, 0.6868], ["N", "2i", 0.3626, 0.71, 0.7298]], "relaxed_in": "r²SCAN+rVV10", "starting_structure": "a measured one from the Crystallography Open Database"}, "values": {"electron_mass_mₑ": 6.7, "electron_masses_by_direction_mₑ": {"at 3° from [111]": 3.7, "at 14° from [10−1]": 9.0, "at 18° from [1−10]": 15}, "electron_density_of_states_mass_mₑ": 7.1, "effective_density_of_conduction_states_at_300_K_per_cm3": 4.7e+20, "conduction_bottom_at": "near k = (0.21, 0.14, 0.13)", "distance_to_the_next_conduction_band_eV": 0.0, "hole_mass_mₑ": 12, "hole_masses_by_direction_mₑ": {"at 26° from the normal to the bc plane": 7.6, "at 13° from [10−1]": 12, "at 14° from the normal to the ac plane": 24}, "hole_density_of_states_mass_mₑ": 9.4, "effective_density_of_valence_states_at_300_K_per_cm3": 7.3e+20, "valence_top_at": "zone-boundary point k = (0, 0.5, 0)", "distance_to_the_next_valence_band_eV": 0.01}, "ground_state": {"method": "r²SCAN+rVV10", "program": "dft", "energy_above_hull_meV_per_atom": 249, "magnetic_order": "none"}, "notes_on_the_results": {"notes": ["The remaining notes are on the crystal's structure and ground state.", "Its volume ends 9% smaller than in the measured structure from which it began. The calculation leaves out thermal and zero-point expansion."], "on_the_method": {"known_error": "We have no test on crystals of molecules or on bands as narrow as its electrons' and holes', whose masses depend strongly on the functional, and whose real carriers often hop as small polarons."}}, "run_times": {"this_property": ["r²SCAN+rVV10 single point with band energies, 6 runs (60 atoms, 24 k-points): from 10 s (bands at 1 k-point) to 75 s (bands at 320 k-points) on 16 vCPUs (Intel Xeon), summing to 4.1 min.", "BoltzTraP2, band interpolation and Boltzmann transport (60 atoms, 6 bands, 458 irreducible k-points): 4 s on 4 vCPUs (Intel Xeon).", "Together these used 66 vCPU-minutes."]}}